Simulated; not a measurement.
{"formula": "Ca2Ir5B4", "space_group": "Fmmm", "property": "surface energy and work function", "of": {"face": "(0 0 1)", "terminations": ["2 B, with Ca at 0.10 Å beneath it as cut", "3 Ir, with 2 B at 1.49 Å beneath it as cut"]}, "method": {"name": "r²SCAN on a slab", "program": "dft", "known_error": "In our r²SCAN tests, work functions were 0.2 eV too low on average and up to 0.7 (37 faces of 16 crystals), and five elements' mean surface energies within 21% of measurement; compounds' are untested."}, "notes": ["The surface stress is rough: in our test on one face of a metal, it went from 0.8 to 1.9 N/m with the mesh and the thickness.", "The cut breaks 22.2 Ca–Ir (3.17 to 3.23 Å), 22.2 Ir–B (2.15 to 2.21 Å), 7.4 Ir–Ir (2.82 Å) and 3.7 Ca–Ca (3.16 Å) bonds per nm², for the two new faces together.", "The slab's two sides differ, so its energy and stress are their means, and any pair of numbers is in the order of the terminations.", "The slab is bare and stoichiometric. A learned potential (PET-OMat) chose its cut and starting positions, from which r²SCAN relaxed it, with its middle held. A reconstruction may have been missed, and no other thickness was tried.", "The values leave out spin–orbit coupling."], "structure": {"cell": {"a": 5.499, "b": 9.816, "c": 11.273}, "sites": [["Ca", "8i", 0, 0, 0.3597], ["Ir", "4a", 0, 0, 0], ["Ir", "8e", 0.25, 0.25, 0], ["Ir", "8f", 0.25, 0.25, 0.25], ["B", "16m", 0, 0.1586, 0.1319]], "relaxed_in": "r²SCAN", "starting_structure": "a calculated one, made by putting other elements into a structure from the Materials Project or the Crystallography Open Database and relaxing it with the learned potential PET-OMat", "slab": {"atoms": 22, "thickness_A": 11.3, "surface_cell": {"a": 5.5, "b": 5.63, "gamma": 60.7}}}, "values": {"mean_surface_energy_J_per_m2": 2.49, "work_function_eV": [2.94, 4.74], "mean_tensile_surface_stress_averaged_over_directions_N_per_m": 1.8, "outer_atoms_move_out_from_slab_middle_A": [{"B": -0.25}, {"Ir": -0.12}]}, "ground_state": {"method": "r²SCAN", "program": "dft", "energy_above_hull_meV_per_atom": 10, "magnetic_order": "none"}, "notes_on_the_results": {"notes": ["Another cut of this face gives 2.53 J/m²."]}, "run_times": {"this_property": ["The learned potential PET-OMat, first guess at the structure, which DFT may not use (11 atoms): 17 s on 4 vCPUs (Intel Xeon).", "The learned potential PET-OMat, screening and relaxations of candidate slabs, 3 runs (at most 112 atoms): from 74 s (1 face) to 7.4 min (13 faces) on 16 vCPUs (AMD EPYC), summing to 10 min.", "r²SCAN relaxation in a fixed cell, 6 runs (cell with vacuum): from 23 s (22 atoms, 49 k-points, 4 steps) to 2.0 min (33 atoms, 42 k-points, 8 steps) on 16 vCPUs, summing to 6.7 min.", "r²SCAN single point, 12 runs: from 13 s (11 atoms, 1,400 k-points) to 3.1 min (33 atoms, 90 k-points, cell with vacuum) on 16 vCPUs, summing to 12 min.", "Together these used 7.7 vCPU-hours.", "These runs were for 6 cuts of its faces together."]}}